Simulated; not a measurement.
{"formula": "Ti2NbIr", "space_group": "P4_2/mmc", "property": "magnetic ordering temperature, exchange couplings and magnons", "method": {"name": "r²SCAN linear response, with a classical Monte Carlo", "program": "The DFT code and UppASD 6.0.2"}, "notes": ["The spins are turned slightly, with all the electrons free to relax, and the energy is mapped on E = −Σ J e·e over pairs of unit vectors, so a positive J favours parallel spins.", "The model leaves out anisotropy, which can hold a collinear order against a small gain.", "The Curie–Weiss temperature is much rougher than an ordering temperature, and can have the wrong sign where couplings compete.", "A coupling's neighbours are the number of such pairs that an atom of its first site has, on average.", "The values leave out spin–orbit coupling."], "caution": "Some of these results are doubtful; see the notes after them.", "structure": {"cell": {"a": 5.071, "c": 5.02}, "sites": [["Ti", "4j", 0.2492, 0, 0], ["Nb", "2f", 0.5, 0.5, 0.25], ["Ir", "2c", 0, 0.5, 0]], "relaxed_in": "r²SCAN", "starting_structure": "a calculated one from the Open Quantum Materials Database"}, "values": {"neel_temperature_K": null, "mean_field_temperature_K": null, "curie_weiss_temperature_K": 136, "model_keeps_the_order": false, "magnon_bandwidth_meV": null, "mean_spins_with_what_they_induce_μB": {"Ti": 0.42}, "chief_couplings": [{"pair": "Ti–Ti", "distance_Å": 2.53, "neighbours": 1, "spins": "parallel", "J_meV": 24.7}, {"pair": "Ti–Ti", "distance_Å": 2.54, "neighbours": 1, "spins": "parallel", "J_meV": 16.6}, {"pair": "Ti–Ti", "distance_Å": 3.08, "neighbours": 4, "spins": "opposed", "J_meV": -1.9}, {"pair": "Ti–Ti", "distance_Å": 4.73, "neighbours": 8, "spins": "opposed", "J_meV": 0.2}, {"pair": "Ti–Ti", "distance_Å": 5.07, "neighbours": 2, "spins": "parallel", "J_meV": 2.2}, {"pair": "Ti–Ti", "distance_Å": 5.07, "neighbours": 2, "spins": "parallel", "J_meV": -1.1}, {"pair": "Ti–Ti", "distance_Å": 5.67, "neighbours": 2, "spins": "parallel", "J_meV": 0.7}, {"pair": "Ti–Ti", "distance_Å": 5.67, "neighbours": 2, "spins": "parallel", "J_meV": -0.6}, {"pair": "Ti–Ti", "distance_Å": 7.6, "neighbours": 1, "spins": "parallel", "J_meV": -2.5}]}, "ground_state": {"method": "r²SCAN", "program": "dft", "energy_above_hull_meV_per_atom": 0, "magnetic_order": "antiferromagnetic", "kind_of_order_is_decided_in_this_method": false}, "notes_on_the_results": {"notes": ["In this calculation it is a metal.", "All of one atom's couplings add up to: Ti +42.8 meV. In such a sum each counts as positive where it favours this order. The model fades them out between 12 and 24 Å, and each sum is of the faded ones, though the chief couplings are given whole. In the model, parallel spins lie 3.9 meV per spin above this order, with the structure held.", "Cooled in UppASD, the model ends in a spiral or canted state, 0.60 meV per spin below this order. That gain is 2.7% of the cooled state's energy. In that state the Ti–Ti pairs at 3.08 Å that are opposed in this order have a mean cosine of 0.00, and the Ti–Ti pairs at 5.07 Å that are parallel in this order have a mean cosine of +0.02.", "In a classical Monte Carlo (UppASD) the cooled state orders at 41 K, against 171 K in mean field. Since that state isn't the collinear order that was calculated, neither of its temperatures is given as a value. Couplings from small turns may not hold so far from the calculated order, so they suggest only that turning some spins would lower it. Moments this small change their size as they turn, which the model leaves out, so the temperatures may be wrong by a factor of two or more.", "The response is on a k-mesh of 686 points, with a smearing of 0.1 eV.", "A metal's distant couplings converge slowly. In our test on 142 metals of up to 16 atoms, by the force theorem, a k-mesh 1.5 times as fine, with the couplings faded out by 36 Å, changed the mean-field temperature by a median 1%. It changed those stiffnesses and magnon speeds that we would give as values by a median 3%, and one in ten by over 14%, and it reversed the order's stability against small turns in 9 of the metals.", "The remaining notes are on the crystal's structure and ground state.", "The magnetic order is undecided, since the lowest states are too close to rank with confidence. DFT often gives a metal weak moments that the real one lacks, so this one's may not be real."]}, "run_times": {"this_property": ["r²SCAN single point (8 atoms, 108 k-points, spin-polarised, light settings): 17 s on 4 vCPUs (Intel Xeon).", "r²SCAN single point with exchange couplings (8 atoms, 686 k-points, spin-polarised): 14 min on 8 vCPUs (Intel Xeon).", "UppASD, classical Heisenberg Monte Carlo temperature scan with the model's ground state (4 spins and 3,644 couplings per cell, supercells of some thousands of spins): 7.3 min on 4 vCPUs (AMD EPYC).", "Together these used 2.4 vCPU-hours."]}}